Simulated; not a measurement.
{"formula": "Ca3Bi2F", "space_group": "Pnma", "property": "plasma frequency and Fermi velocity", "method": {"name": "r²SCAN+rVV10", "program": "The DFT code and BoltzTraP2 26.3.1", "known_error": "In our tests on 28 metals, its plasma frequencies missed the measured ones by 13% in the median and were mostly too high, most of all in the magnets Fe and FeSn, at 1.7 and 2.6 times the measured."}, "notes": ["BoltzTraP2 interpolated the bands from 396 irreducible k-points. The sums over the Fermi surface are at 300 K, without spin–orbit coupling. The plasma frequency is Drude's, unscreened. All electrons are taken to have one mean free path λ, which isn't calculated. Correlations that make electrons heavier are left out."], "caution": "Some of these results are doubtful; see the notes after them.", "values": {"plasma_frequency_eV": 3.37, "rms_fermi_velocity_1e5_m_per_s": 9.07, "resistivity_times_mean_free_path_1e-16_ohm_m2": 40.1, "lowest_plasma_frequency_eV": 0.15, "highest_plasma_frequency_eV": 5.82, "resistivity_times_mean_free_path_along_best_axis_1e-16_ohm_m2": 13.4, "resistivity_times_mean_free_path_along_worst_axis_1e-16_ohm_m2": null}, "structure": {"cell": {"a": 9.31, "b": 3.998, "c": 17.852}, "sites": [["Ca", "4c", 0.0262, 0.25, 0.1042], ["Ca", "4c", 0.1235, 0.25, 0.5803], ["Ca", "4c", 0.3104, 0.25, 0.7711], ["Bi", "4c", 0.2477, 0.25, 0.9535], ["Bi", "4c", 0.43, 0.25, 0.2193], ["F", "4c", 0.3579, 0.25, 0.635]], "relaxed_in": "r²SCAN+rVV10", "starting_structure": "a calculated one from the Alexandria database"}, "ground_state": {"method": "r²SCAN+rVV10", "program": "dft", "energy_above_hull_meV_per_atom": 36, "magnetic_order": "none"}, "notes_on_the_results": {"notes": ["The plasma frequency is 5.82 eV along b, 0.38 along a and 0.15 along c, with a root mean square of 3.37. On their own k-mesh, these sums have 0.15 states per eV and atom at the Fermi level.", "The resistivity times λ is 13.4 × 10⁻¹⁶ Ω m² along b, 2600 along a and 22000 along c, with a harmonic mean of 40.1. A product of over 999 isn't given as a value, since it is only rough, and the k-mesh's noise can make it far too low.", "A plasma frequency under 0.2 eV may be mostly the k-mesh's noise.", "Its free electrons move almost only along one direction. Such a metal often opens a gap by a Peierls distortion, which needs a larger cell or less symmetry than the relaxation allows.", "The remaining notes are on the crystal's structure and ground state.", "Spin–orbit coupling takes the ground state's density of states at the Fermi level from 0.15 to 0.18 per eV per atom."]}, "run_times": {"this_property": ["r²SCAN+rVV10 single point with band energies, 7 runs (24 atoms, 80 k-points): from 36 s (bands at 30 k-points) to 3.2 min (bands at 320 k-points) on 16 vCPUs, summing to 11 min.", "BoltzTraP2, band interpolation and Boltzmann transport, 4 runs (24 atoms): from 2 s (10 bands, 30 irreducible k-points) to 3 s (10 bands, 396 irreducible k-points) on 4 vCPUs (AMD EPYC), summing to 11 s.", "Together these used 3.1 vCPU-hours."]}}